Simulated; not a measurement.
{"reaction": "[In(CF3)3]2 → 2 In(CF3)3", "what": "Splitting the dimer of tris(trifluoromethyl)indium, in the gas", "ligands": {"CF3": "trifluoromethyl"}, "about": "Each species is calculated as one uncharged molecule in vacuum, in its lowest form found, whatever its form in a real solid, liquid or vapour. Molecules are chosen to fill series, and some have never been made.", "series": ["Splitting the dimer of M(CF3)3, in the gas", "Splitting the dimer of InZ3, in the gas"], "method": {"program": "Our DFT code, in Gaussian basis sets, with all electrons and scalar relativity (X2C).", "structures": "Shapes, conformers and spins were searched with the learned potential OrbMol-v2. The lowest few of each spin were then relaxed in PBE0-D3(BJ), which also gave the harmonic vibrations. That used x2c-TZVPPall on C and H, and the energies' basis on other atoms.", "energies": "Single points on those structures, each with a search for lower electronic states, in x2c-TZVPPall (quadruple zeta from K on) with added diffuse functions, and with no counterpoise correction. Open shells are unrestricted, and so is a singlet where that lowers it. Each species has the spin that is lowest in ωB97M-V, which is the main method. ωB97M(2) is a double hybrid.", "ωB97M-V in PySCF": "A repeat in a second code, PySCF, on the same structures, in def2-TZVPPD, which has core potentials beyond Kr and otherwise no relativity.", "thermal_terms": "An ideal gas at 1 bar, of rigid rotors with PBE0-D3(BJ)'s unscaled harmonic vibrations. The entropy of modes under about 100 cm⁻¹ is damped by Grimme's formula. Only one conformer counts, so entropies and free energies of floppy molecules are rough. All the methods share these terms, and the spin–orbit shift.", "charges_and_bond_orders": "Intrinsic charges and spin populations come from our DFT code's own form of intrinsic atomic orbitals, and bond orders are Wiberg–Mayer indices in similar orbitals.", "spin_orbit_coupling": "Its shift is that of self-consistent two-component PBE0, in a triple-zeta basis with spin–orbit core potentials on heavy atoms. A light degenerate radical has its first-order lowering instead, and a free F, Cl or Br atom has its hydride's shift plus that lowering (an atom's from our DFT code's built-in PBE atom)."}, "check_against_measurements": "On 20 measured enthalpies of splitting dimers (halides of Li, Na, K, Al, Ga, In, Sn and Fe, and Al2Me6), ωB97M-V is off by a mean of 5 kJ/mol (3.1%), and passes the marks that were set beforehand. Its changes between like molecules are 14% off, and 28 of the 28 clear ones have the right sign. The other methods' mean errors are PBE0-D3(BJ) 3.7%, r²SCAN-D4 3.7%, ωB97M(2) 2.9%, CCSD(T) 1.5% on 12. CCSD(T)'s leaves out 2 cases with a free Cu atom or opposed spins, withheld by a rule made after this check showed that such values can be far off.", "check_of_the_search": "Of 139 random reactions that were searched again, with 2.5 times the effort and other random starts, 0 of 263 species and 2 of 32 saddles came out over 4 kJ/mol lower. The largest fall in a barrier was 41 kJ/mol (13%). The reaction enthalpies moved by a mean of 0.1 kJ/mol (0.04%). That leaves out 1 whose repeat hadn't ended.", "products_less_reactants": {"enthalpy_at_298_K_kJ_per_mol": {"ωB97M-V": 83.7, "PBE0-D3(BJ)": 62.3, "r²SCAN-D4": 82.3, "ωB97M(2)": 83.8, "ωB97M-V in PySCF": 82.3}, "agreement": "The 5 values agree on its sign. They span 22 kJ/mol, or 26% of ωB97M-V's.", "its_parts_kJ_per_mol": {"ωB97M-V electronic energy": 87.7, "spin–orbit shift": -0.3, "PBE0-D3(BJ) zero-point energy": -1.8, "heating to 298 K": -1.9}, "PBE0-D3(BJ)_entropy_at_298_K_J_per_mol_K": 199, "ωB97M-V_Gibbs_energy_at_1_bar_kJ_per_mol": {"298 K": 24, "500 K": -19, "700 K": -61}, "D3(BJ)_dispersion's_part_of_PBE0's_value_kJ_per_mol": 19.1}, "ceilings_on_the_rate": {"method": "A rough ceiling, as no path was searched: the equilibrium constant, times the rate at which the two products would rejoin if every collision of hard spheres 5 Å across did so, and at most kT/h. A barrier to rejoining, a change of spin or the need to line up makes the real rate lower, perhaps by powers of ten. It's the forward rate alone, in the high-pressure limit, so a small molecule at a reactor's pressure can be far slower, and a surface far faster. The rates aren't checked against measurements, and an error of 10 kJ/mol changes one 8-fold at 300 °C. The methods share their entropies, whose error can be tenfold too, and isn't in the spread.", "200 °C": {"log10_of_the_rate_per_s": {"ωB97M-V": 10.6, "PBE0-D3(BJ)": 13.0, "r²SCAN-D4": 10.8, "ωB97M(2)": 10.6}, "spread_across_methods_in_powers_of_ten": 2.4, "in_ωB97M-V": {"set_by": "the products' parting", "ΔH_kJ_per_mol": 81, "log10_of_the_prefactor_of_exp(−ΔH/RT)_per_s": 19.5}}, "300 °C": {"log10_of_the_rate_per_s": {"ωB97M-V": 12.3, "PBE0-D3(BJ)": 13.1, "r²SCAN-D4": 12.4, "ωB97M(2)": 12.3}, "spread_across_methods_in_powers_of_ten": 0.8, "at the cap that kT/h sets": ["PBE0-D3(BJ)"], "in_ωB97M-V": {"set_by": "the products' parting", "ΔH_kJ_per_mol": 79, "log10_of_the_prefactor_of_exp(−ΔH/RT)_per_s": 19.4}}, "400 °C": "In every method it's at the cap that kT/h sets, 10^13.1 per s, so the energies don't limit it."}, "species": [{"species": "[In(CF3)3]2", "name": "tris(trifluoromethyl)indium dimer", "formula": "C6F18In2", "spin": "singlet", "starts_relaxed": {"by the learned potential": 40, "by DFT, until clearly higher": 5}, "in_PBE0-D3(BJ)": {"bonds_to_the_centre": [{"ligand": "CF3", "count": 2, "distances_Å": {"In–C": 2.245}, "bond_order": 0.7, "relaxed_force_constant_N_per_m": 154, "ligand's_intrinsic_charge_e": -0.28}, {"ligand": "CF3", "count": 4, "distances_Å": {"In–C": 2.208}, "bond_order": 0.76, "relaxed_force_constant_N_per_m": 175, "ligand's_intrinsic_charge_e": -0.26}], "angles_degrees": {"C–In–C": [113, 118, 128]}, "distance_between_the_centres_Å": 4.469, "bond_order_between_the_centres": 0.0, "centre's_charge_e": {"intrinsic": 0.82, "Bader": 1.4}, "dipole_moment_D": 0.66, "highest_filled_level_eV": -8.92, "orbital_gap_eV": 6.58, "zero_point_energy_kJ_per_mol": 209.4, "entropy_at_298_K_J_per_mol_K": 846, "strongest_harmonic_infrared_bands_[cm⁻¹,km/mol]": [[898, 397], [1119, 933], [1126, 376], [1137, 532], [1163, 1194]], "atoms_Å": "In 0.000 0.000 0.000; F -3.065 0.225 0.061; C -2.014 0.591 0.798; F -2.109 2.011 0.842; F -2.249 0.212 2.049; F 0.898 -2.695 -0.878; C 0.103 -1.728 -1.371; F -1.098 -2.285 -1.590; F 0.601 -1.380 -2.568; F 2.773 1.104 0.319; C 1.665 0.986 1.066; F 1.331 2.223 1.469; F 2.006 0.294 2.170; In -2.686 3.425 -1.014; F -0.322 4.871 0.080; C -1.604 5.168 -0.192; F -2.145 5.640 0.941; F -1.591 6.185 -1.076; F -5.224 2.114 -1.911; C -4.867 3.083 -1.053; F -5.332 2.728 0.155; F -5.532 4.194 -1.421; F -1.906 0.964 -2.690; C -1.388 2.136 -2.318; F -0.934 2.739 -3.411; F -0.208 1.775 -1.608"}}, {"species": "In(CF3)3", "name": "tris(trifluoromethyl)indium", "formula": "C3F9In", "spin": "singlet", "starts_relaxed": {"by the learned potential": 16, "by DFT, until clearly higher": 3}, "in_PBE0-D3(BJ)": {"bonds_to_the_centre": [{"ligand": "CF3", "count": 3, "distances_Å": {"In–C": 2.219}, "bond_order": 0.76, "relaxed_force_constant_N_per_m": 168, "ligand's_intrinsic_charge_e": -0.28}], "angles_degrees": {"C–In–C": [120]}, "centre's_charge_e": {"intrinsic": 0.83, "Bader": 1.32}, "dipole_moment_D": 0.07, "highest_filled_level_eV": -8.84, "orbital_gap_eV": 5.91, "zero_point_energy_kJ_per_mol": 103.8, "entropy_at_298_K_J_per_mol_K": 523, "strongest_harmonic_infrared_bands_[cm⁻¹,km/mol]": [[265, 78], [1101, 14], [1118, 579], [1124, 186], [1141, 1457]], "atoms_Å": "In 0.000 0.000 0.000; F -1.834 0.079 -2.385; C -1.847 -0.441 -1.148; F -2.007 -1.772 -1.284; F -2.950 0.026 -0.541; F 1.008 -0.817 2.698; C -0.021 -0.097 2.217; F -1.142 -0.643 2.712; F 0.081 1.136 2.749; F 2.321 -0.530 -1.789; C 1.873 0.518 -1.071; F 1.690 1.534 -1.933; F 2.868 0.880 -0.248"}}], "notes_on_the_results": {"remarks": ["No ligand's usual donor atom bridges the dimer, which other contacts hold together."]}, "run_times": ["search over shapes, conformers and spins, with the learned potential OrbMol-v2, 2 runs (13 to 26 atoms): 32 to 405 s each on 4 vCPUs (AMD EPYC).", "PBE0-D3(BJ) relaxations and vibrations, in our DFT code (26 atoms): 2,155 s on 16 vCPUs (AMD EPYC).", "single points in four functionals, with PBE0's charges and bond orders, in our DFT code (26 atoms): 325 s on 16 vCPUs (AMD EPYC).", "PBE0-D3(BJ) relaxations and vibrations, in our DFT code (13 atoms): 513 s on 8 vCPUs (AMD EPYC).", "single points in four functionals, with PBE0's charges and bond orders, in our DFT code (13 atoms): 115 s on 8 vCPUs (AMD EPYC).", "PBE0 single points without and with spin–orbit coupling, in our DFT code (26 atoms): 42 s on 16 vCPUs (AMD EPYC).", "PBE0 single points without and with spin–orbit coupling, in our DFT code (13 atoms): 17 s on 8 vCPUs (AMD EPYC)."]}